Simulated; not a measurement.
{"formula": "UH12C8O6", "space_group": "P-1", "property": "lattice thermal conductivity", "of": {"temperature_K": 300}, "method": {"name": "the phonons' Boltzmann equation with three-phonon, four-phonon and isotope scattering, and wave-like tunnelling between branches, on forces from r²SCAN+rVV10", "program": "The DFT code, phono3py 4.13 and FourPhonon 1.3, with our own scripts for the force constants", "known_error": "In our tests near 300 K, some in PBEsol, crystals that were too anharmonic for this method or had imaginary modes came out at 0.3 to 4 times the measured value."}, "notes": ["An element's sites are numbered in the order in which the structure lists them.", "Wavevectors q are in the reciprocal axes of the conventional cell.", "The vibrations are calculated without spin–orbit coupling, which can shift them with such heavy atoms.", "The remaining notes are on the crystal's structure and ground state.", "The gap in r²SCAN+rVV10 is typically 20 to 30% too narrow, by our tests.", "With spin–orbit coupling a gap in r²SCAN+rVV10 is usually too narrow, so it needn't be nearer the real one than the gap without."], "caution": "Some of these results are doubtful; see the notes after them.", "structure": {"cell": {"a": 4.365, "b": 5.372, "c": 10.487, "alpha": 80.05, "beta": 80.95, "gamma": 85.37}, "sites": [["U", "1a", 0, 0, 0], ["H", "2i", 0.1954, 0.7815, 0.6845], ["H", "2i", 0.2144, 0.5681, 0.3398], ["H", "2i", 0.213, 0.1805, 0.5163], ["H", "2i", 0.2975, 0.5913, 0.5626], ["H", "2i", 0.3056, -0.0017, 0.3908], ["H", "2i", 0.3145, 0.3812, 0.2198], ["C", "2i", 0.3932, 0.6966, 0.6264], ["C", "2i", 0.4092, 0.096, 0.456], ["C", "2i", 0.416, 0.4822, 0.2838], ["C", "2i", 0.4157, 0.3063, 0.8027], ["O", "2i", 0.0502, 0.738, 0.9161], ["O", "2i", 0.149, 0.2553, 0.7877], ["O", "2i", 0.4654, 0.8295, 0.1016]], "relaxed_in": "r²SCAN+rVV10", "starting_structure": "a measured one from the Crystallography Open Database"}, "values": {"conductivity_W_per_m_K": null}, "ground_state": {"method": "r²SCAN+rVV10", "program": "dft", "energy_above_hull_meV_per_atom": 107, "magnetic_order": "none"}, "notes_on_the_results": {"notes": ["The conductivity isn't settled, since the calculation gives its phonons a mean width of 25.8% of their frequencies, counting none as over 100%, which is too wide for the method, whose limit is 8%. That width may be the method's error, since the crystal has stiff bonds, with phonons up to 3095 cm⁻¹, and where such bonds swing, as in a molecular ion, this method can overstate four-phonon scattering. Without four-phonon scattering, whose calculated rates are unsure once they are so high, the mean width would be 3.4%. The fitted force constants give no imaginary phonon.", "Much of the heat would pass by tunnelling between modes, which this method overestimates in a crystal of weakly bound layers, chains or molecules. The solution itself came to 1.79 W/(m K), as a mean over directions. That and the figures below may be far off, and count as no values. In our tests, crystals that were too anharmonic mostly came out at 0.4 to 0.9 times their measured conductivities, but CuI at 4 times. The force constants were fitted to the forces in 142 randomly displaced supercells, with Born charges found by perturbation theory with r²SCAN.", "By direction, the solution came to 1.86 W/(m K) along a, 1.70 along b and 1.74 along c, and its principal values are 1.48, 1.85 and 2.04. The lowest lies 38° from b. The lowest isn't settled, since much of it is tunnelling between modes, which this method overestimates across weakly bound layers or chains.", "The heat capacity is 1.83 MJ/(m³ K). In displacements as large as classical thermal motion's, the cubic forces are 15% of the harmonic ones. The strongest bonds set that figure, which says little of a loosely held atom. Over all the modes, most of which carry little heat, the phonons' widths are on average 25.8% of their frequencies, and would be 3.4% without four-phonon scattering. Four-phonon collisions make 31% of the scattering of those that carry the heat.", "Half of the heat is carried by phonons below 46 cm⁻¹, and nine tenths below 179, in a spectrum that reaches 3095 and whose widest gap runs from 1558 to 2974. Half is carried by free paths of over 13 nm, in modes that hold 0.60% of the heat capacity. Half is carried by phonons that are faster than 2.7 km/s, and half by those that live longer than 2.8 ps. These medians follow whichever modes still carry the heat, so more scattering can raise them.", "By frequency, in steps of 50 cm⁻¹ from zero, the shares of the heat are 54, 33, 2, 2, 2, 1 and 3%, with 3% above 350. By branch, counted from the lowest at each wavevector, the first 6 carry 18, 33, 34, 2, 1 and 1%, and the other 75 together 12%.", "These are the 8 modes with the largest shares of the heat on this mesh of 189 wavevectors, each with its number of equivalent wavevectors, its frequency, speed and lifetime, and their joint share: branch 2 at q = (1/9, 0, 0), ×2, 24 cm⁻¹, 3.0 km/s, 20 ps, 6.9%; branch 2 at q = (0, 1/7, 1/3), ×2, 18 cm⁻¹, 2.6 km/s, 14 ps, 4.3%; branch 3 at q = (0, 0, 1/3), ×2, 65 cm⁻¹, 5.5 km/s, 2.5 ps, 4.0%; branch 2 at q = (0, 1/7, 0), ×2, 20 cm⁻¹, 2.3 km/s, 19 ps, 3.8%; branch 3 at q = (1/9, 1/7, 1/3), ×2, 43 cm⁻¹, 4.2 km/s, 5.1 ps, 3.7%; branch 3 at q = (0, 1/7, 0), ×2, 62 cm⁻¹, 6.4 km/s, 2.3 ps, 3.7%; branch 1 at q = (0, 1/7, 1/3), ×2, 11 cm⁻¹, 2.3 km/s, 14 ps, 3.4%; branch 2 at q = (1/9, 0, 1/3), ×2, 43 cm⁻¹, 3.5 km/s, 6.0 ps, 3.1%. The modes nearest Γ also stand for the longer waves that the mesh misses, so their shares, and those of the lowest frequencies, depend on the mesh. The four-phonon rates are sampled at random, so the lifetime and share of a mode that is scattered mostly that way can be far off.", "It would be 42% higher without four-phonon scattering, the same with one isotope of each element, and the same by relaxation times, which treat every collision as resisting the flow. Tunnelling between modes gives 56% of it, or 0.99 W/(m K), which is left out of the shares of the heat above. Our own correction for the longest sound waves, which phono3py's mesh samples poorly, gives 10% of the conductivity. In grains of 100 nm, whose walls scatter every phonon, it is 1.67 W/(m K), or 93% as much. That includes 1.00 W/(m K) of tunnelling, which was calculated again with the walls' scattering added to the modes' widths. Of the heat in those grains, tunnelling aside, half is carried below 54 cm⁻¹ and nine tenths below 208, and the lowest three branches carry 81%. Tunnelling isn't calculated again for the mean values without four-phonon scattering and with one isotope of each element, but is held at 0.99 W/(m K).", "By the fitted force constants, the lowest optical mode at Γ is 80 cm⁻¹, with 65% of its kinetic energy on C (34% on C2 and 18% on C1), 18% on U and 13% on H; and the lowest mode of the waves that double the cell, at q = (0, 0, 1/2), is 23 cm⁻¹, with 65% of its kinetic energy on U, 24% on O and 10% on C. Under 40 cm⁻¹ the fit can be off by tens of cm⁻¹, and can hide a weak instability. A mode can be low because its atoms are heavy, so these shares needn't show which atom is held most loosely.", "At 300 K its phonons are strongly damped. Heat then also shifts their frequencies, which is left out, and can change the value by a third or more. The widths and the four-phonon share may be too high, and the conductivity too low, since the crystal has stiff bonds, with phonons up to 3095 cm⁻¹, and where such bonds swing, as in a molecular ion, this method can overstate four-phonon scattering. Hydrogen's zero-point motion is large, and its effect on the force constants is left out. In our test, r²SCAN gave LiH 1.5 times its measured conductivity, and NaH 3 times a pressed pellet's.", "A separate calculation of its harmonic spectrum, by frozen waves, found no imaginary mode at its own wavevectors.", "The remaining notes are on the crystal's structure and ground state.", "Its volume ends 6% smaller than in the measured structure from which it began. The calculation leaves out thermal and zero-point expansion."]}, "run_times": {"this_property": ["Drawing of randomly displaced supercells: 4 s on 4 vCPUs (AMD EPYC).", "r²SCAN+rVV10 single point, 146 runs: from 5 s to 30 s (both of those: 81 atoms, 2×2×2 k-mesh) on 16 vCPUs, summing to 29 min.", "r²SCAN DFPT permittivity and Born charges with their ground state (27 atoms, 60 k-points, 144-point k-mesh for the field's response in a reduced basis, 400-point k-mesh for the sum of the electric susceptibility): 2.1 min on 16 vCPUs (Intel Xeon).", "phono3py and FourPhonon, phonon Boltzmann transport with three-phonon scattering and randomly sampled four-phonon processes, after a fit of force constants to given forces (27 atoms, 189 three-phonon q-points): 24 min on 16 vCPUs (AMD EPYC).", "Together these used 15 vCPU-hours."]}}